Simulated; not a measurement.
{"formula": "Na3Pb2NbS6", "space_group": "C2/m", "property": "effective masses", "method": {"name": "r²SCAN without spin–orbit coupling or phonons, as the bare bands' conductivity masses, averaged over each edge's carriers at 300 K", "program": "The DFT code and BoltzTraP2 26.3.1", "known_error": "In our tests against HSE06 with spin–orbit coupling, r²SCAN's mean masses were 8% off for the electrons of 12 semiconductors and 13% off for the holes of nine, which were mostly too light."}, "notes": ["A carrier's mass is the harmonic mean over directions.", "The distance to the next band is the least at one k-point, among the states within 0.1 eV of the edge.", "Spin–orbit coupling on its heavy atoms can change the masses markedly.", "Coordinates of k are in the reciprocal axes of the conventional cell."], "caution": "The crystal's structure or ground state is in some doubt; see the notes after the results.", "structure": {"cell": {"a": 7.012, "b": 12.143, "c": 6.876, "beta": 110.35}, "sites": [["Na", "2a", 0, 0, 0], ["Na", "4g", 0, 0.3295, 0], ["Pb", "4h", 0, 0.1661, 0.5], ["Nb", "2d", 0, 0.5, 0.5], ["S", "4i", 0.2862, 0, 0.7221], ["S", "8j", 0.2218, 0.3542, 0.7277]], "relaxed_in": "r²SCAN", "starting_structure": "a calculated one from the Alexandria database"}, "values": {"electron_mass_mₑ": 2.3, "electron_masses_by_direction_mₑ": {"along b": 1.8, "at 5° from a": 2.4, "at 5° from the normal to the ab plane": 3.0}, "electron_density_of_states_mass_mₑ": 6.0, "effective_density_of_conduction_states_at_300_K_per_cm3": 3.7e+20, "conduction_bottom_at": "zone-boundary point k = (0, 1, 0.5)", "distance_to_the_next_conduction_band_eV": 0.02, "hole_mass_mₑ": 0.31, "hole_masses_by_direction_mₑ": {"along a": 0.19, "along b": 0.24, "normal to the ab plane": 3.0}, "hole_density_of_states_mass_mₑ": 0.79, "effective_density_of_valence_states_at_300_K_per_cm3": 1.8e+19, "valence_top_at": "zone-boundary point k = (0, 1, 0)", "distance_to_the_next_valence_band_eV": 1.05}, "ground_state": {"method": "r²SCAN", "program": "dft", "energy_above_hull_meV_per_atom": 18, "magnetic_order": "none"}, "notes_on_the_results": {"notes": ["The remaining notes are on the crystal's structure and ground state.", "Spin–orbit coupling narrows the gap in r²SCAN little, if at all. In our tests on such compounds of Pb, Bi or Po, that gap was typically 20 to 30% narrower than HSE06's, which may itself be too wide."]}, "run_times": {"this_property": ["r²SCAN single point with band energies, 5 runs (12 atoms, 100 k-points): from 19 s (bands at 295 k-points) to 26 s (bands at 320 k-points) on 16 vCPUs (Intel Xeon), summing to 1.8 min.", "BoltzTraP2, band interpolation and Boltzmann transport (12 atoms, 4 bands, 587 irreducible k-points): 6 s on 4 vCPUs (AMD EPYC).", "Together these used 29 vCPU-minutes."]}}